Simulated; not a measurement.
{"formula": "MgSiO3", "space_group": "Pbca", "property": "vacancy", "of": {"defect": "Mg vacancy", "site": ["Mg", "8c", 0.143, 0.1232, 0.5128], "charge": 0}, "method": {"name": "r²SCAN supercell, relaxed in a fixed cell", "program": "dft", "known_error": "In 25 pure metals the vacancy's energy was 0.3 eV from the measured one on average and up to 1.1 eV off, and five vacancies other than O's in compounds with a gap were 0.2 to 1.1 eV too low; no alloy or metallic compound was checked, and of magnetic compounds only two oxides, whose O vacancies were 0.3 and 0.9 eV too high."}, "notes": ["Those differ slightly, which adds to the error of any difference between the runs, and can by itself fail a check.", "It is in a supercell of 160 atoms that repeats every 10.2 Å.", "In the compound the chemical potential of Mg is at most its element's, and wherever it is lower, the vacancy costs less by as much.", "Only the neutral defect was calculated, though in a crystal with a gap a charged one may cost less.", "An element's sites are numbered in the order in which the structure lists them.", "The remaining notes are on the crystal's structure and ground state.", "The gap in r²SCAN is typically 20 to 30% too narrow, by our tests."], "caution": "Some of these results are doubtful; see the notes after them.", "values": {"formation_energy_with_its_atom_put_in_its_element_eV": 9.81, "the_same_with_no_atom_moved_eV": 10.54, "element_as": "hcp Mg (space group P6_3/mmc)", "change_of_net_moment_muB": 2.0}, "structure": {"cell": {"a": 5.174, "b": 18.238, "c": 8.811}, "sites": [["Mg", "8c", 0.1359, 0.1241, 0.1543], ["Mg", "8c", 0.143, 0.1232, 0.5128], ["Si", "8c", 0.0497, 0.7284, 0.6582], ["Si", "8c", 0.2004, 0.0265, 0.8373], ["O", "8c", 0.0327, 0.6833, 0.1596], ["O", "8c", 0.0412, 0.6889, 0.4973], ["O", "8c", 0.1062, 0.5525, 0.6939], ["O", "8c", 0.1674, 0.1969, 0.7213], ["O", "8c", 0.1882, 0.5674, 0.9827], ["O", "8c", 0.1987, 0.5623, 0.3402]], "relaxed_in": "r²SCAN", "starting_structure": "a measured one from the Crystallography Open Database"}, "ground_state": {"method": "r²SCAN", "program": "dft", "energy_above_hull_meV_per_atom": 0, "magnetic_order": "none"}, "notes_on_the_results": {"notes": ["Of the sites that DFT relaxed, the cheapest is Mg2.", "Relaxing moves the nearest atoms: 5 O by 0.10 to 0.24 Å outwards.", "The crystal's gap in r²SCAN is 5.69 eV, and the vacancy leaves 2.0 empty states in it, about 0.4 eV above the valence band.", "Many real oxides, nitrides and halides trap a hole on one or two anions beside a cation's vacancy, and a functional without exact exchange tends to spread it. So such a vacancy's empty levels may lie much deeper in the gap, and nothing here shows that it is a shallow acceptor.", "A learned potential (PET-OMat) gave DFT its first guesses, and found no other low minimum by pushing the atoms around this vacancy. From the undistorted crystal, DFT reached the same energy. Eight further starting structures for DFT had a new bond between two of the vacancy's anions. Those gave no clearly lower form. Also relaxed: Mg1, 0.90 eV higher (its largest move is O's 0.24 Å)."]}, "run_times": {"this_property": ["Choice of a supercell: 3 s on 16 vCPUs (AMD EPYC).", "The learned potential PET-OMat, relaxations of a supercell with a vacancy (159 atoms, 2 defect positions): 4.6 min on 16 vCPUs (AMD EPYC).", "r²SCAN relaxation in a fixed cell, 19 runs (4 k-points): from 49 s (160 atoms, 6 steps) to 3.7 min (159 atoms, spin-polarised, 10 steps) on 16 vCPUs (AMD EPYC), summing to 37 min.", "r²SCAN single point, 45 runs: from 24 s (80 atoms, 32 k-points) to 4.4 min (159 atoms, 16 k-points, spin-polarised) on 16 vCPUs (AMD EPYC), summing to 66 min.", "r²SCAN single point (80 atoms, 8 k-points): 26 s on 4 vCPUs (AMD EPYC).", "r²SCAN relaxation in a fixed cell, 4 runs (159 atoms, 4 k-points, spin-polarised, 10 steps): 25 to 31 min each on 16 vCPUs (AMD EPYC), summing to 1.9 h.", "Together these used 58 vCPU-hours.", "Its runs, timed or not, include those on the perfect crystal, but not any shared ones behind its element's energy."]}}